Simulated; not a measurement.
{"formula": "Mg2Au3Ga2", "space_group": "C2/m", "property": "orbital make-up of the electronic states", "method": {"name": "r²SCAN, with Löwdin's projections of the states", "program": "our DFT code", "known_error": "In our tests on 61 crystals, our DFT code and VASP agreed within 0.05 eV on a centre and 1 point on a share nine times in ten, but another choice of orbitals often changes a share by 10 to 60% of itself, and typically moves a centre by 0.1 eV, or by 0.3 for an early metal's d and 0.7 for a metal's p."}, "notes": ["Our DFT code projects the states on free atoms' orbitals, made orthogonal by Löwdin's method, and our own script averages over energy, so counts and shares are approximate.", "A shell's centre is the mean energy of the middle 80% of its filled states, over all its element's atoms, and its marks are the means around their 10% and 90% points. Its count includes its share of the bonds, so a formally empty shell has one too.", "Energies are from the Fermi level, and states are counted down to −12 eV, or −17 for Ga 4s and Ga 4p. A shell may have gaps between its marks, so its centre is a mean and needn't be a level. Weight in a distant band can pull a mark far out, and the centre too.", "Densities of states are of both spins, and are converged to about 5%, except beside narrow peaks and in dips. Those at the Fermi level are averaged over about 0.1 eV, so beside a steep edge they take in its tail.", "The rest of the states lies in shells that aren't named, such as most elements' outer s, or in no orbital, as between the atoms. Most metals' empty p shells aren't projected on, so their neighbours' counts and shares take in part of that weight.", "These states are calculated without spin–orbit coupling, which would split Au 5d."], "values": {"filled_shells": {"Au 5d": {"electrons_per_atom": 9.7, "centre_eV": -5.21, "lower_mark_eV": -6.4, "upper_mark_eV": -3.8}, "Ga 4s": {"electrons_per_atom": 1.5, "centre_eV": -6.27, "lower_mark_eV": -9.4, "upper_mark_eV": -1.4}, "Ga 4p": {"electrons_per_atom": 2.6, "centre_eV": -3.6, "lower_mark_eV": -7.4, "upper_mark_eV": -0.6}}, "states_at_the_fermi_level_per_eV_per_atom": 0.24, "mean_states_per_eV_per_atom_in_ranges_from_the_fermi_level": {"−1.5 to 0 eV": 0.3, "−0.3 to 0 eV": 0.27, "0 to 0.3 eV": 0.25, "0 to 1.5 eV": 0.25}, "shares_at_the_fermi_level_percent": {"Ga 4p": 45, "Ga 4s": 11, "Au 5d": 11, "the rest": 34}, "states_at_the_fermi_level_per_eV_per_atom_of_its_element": {"Au 5d": 0.059, "Ga 4s": 0.089, "Ga 4p": 0.38}}, "structure": {"cell": {"a": 8.081, "b": 4.323, "c": 8.355, "beta": 116.49}, "sites": [["Mg", "4i", 0.1026, 0, 0.383], ["Au", "2a", 0, 0, 0], ["Au", "4i", 0.2837, 0, 0.7461], ["Ga", "4i", 0.3616, 0, 0.1626]], "relaxed_in": "r²SCAN", "starting_structure": "a calculated one from the Alexandria database"}, "ground_state": {"method": "r²SCAN", "program": "our DFT code", "energy_above_hull_meV_per_atom": 90, "magnetic_order": "none"}, "notes_on_the_results": {"notes": ["Within 1.5 eV of the Fermi level the density of states, per eV and atom and averaged over about 0.1 eV, is highest (0.33) at the lower end of that range. Within 1.5 eV of the Fermi level it is lowest (0.21) at +1.10 eV."]}, "run_times": {"this_property": ["Our DFT code, r²SCAN single point with density of states (7 atoms, 10×10×10 k-mesh, 18×18×18 k-mesh for the density of states): 71 s on 16 vCPUs (Intel Xeon)."]}}